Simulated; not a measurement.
{"subject": "a clean grain boundary", "material": "Cu (fcc)", "boundary": "Σ3 (55-1)/(117)[1-10] asymmetric tilt boundary", "method": "Plane-wave PAW DFT in our DFT code, at 0 K, without vibrations or spin–orbit coupling. The cell is a periodic bicrystal of 53 atoms, with two equivalent boundaries about 13 Å apart. r²SCAN relaxed its atoms (to 0.01 eV/Å, from a shaken start in place of the program's test for saddles) and its third vector, with the other two held at r²SCAN's bulk lattice. The boundary's energy is the bicrystal's excess over the perfect crystal, on the same k-points in the plane. The work of separation is the energy to part one boundary into two faces in the same repeat, so it has no plastic work and no larger reconstruction. The faces are as the cut leaves them, and may keep part of the boundary. r²SCAN relaxed the faces on a coarser mesh, and their energy is on the bicrystal's. The values in PBEsol and RPBE are single points on r²SCAN's structures, scaled evenly to each method's own bulk volume. The bicrystal's mesh has 144 k-points, a Gaussian smearing of 0.15 eV is extrapolated to none, and the smooth cutoff's middle is 450 eV in r²SCAN, 450 eV in PBEsol and 450 eV in RPBE. The search for lower electronic states was on for these energies.", "search": "Potentials only proposed the structures. 1,205 trials, many with annealing, varied the grains' slide and the boundary's number of atoms, in repeats of up to 2 coincidence cells. Most ran on the learned potential NEP89, and the learned potential PET-MAD ranked the best. The first two searches, which were independent, ended on the same energy. r²SCAN relaxed 2 candidates, and this is the lowest that ended soundly, or the simplest within 0.003 J/m² plus 0.7% of it. The cut is the weakest that the potential found among 32 flat and wavy ones, with the two weakest compared in r²SCAN.", "lab_check": "This sort missed its lab check, of clean boundaries in metals. The median of three of our higher-energy boundaries stood for a polycrystal. The energies were measured hot, and ours are at 0 K. Works of separation are unchecked.", "our_tests": "These are of samples from all our crystals. Of 62 boundaries searched again, about three times as long and from other seeds, 4 fell by 3 to 5% in energy and no other by over 1%. In 30, grains 1.7 times as thick changed the energy by 1.3% on average (at most 6.5%), and the excess volume by 0.03 Å (10% of its mean). Relaxing 13 again, with no symmetry and the program's own tolerances and test for saddles, left 12 within 0.5%, while one grain of the other transformed. On six, VASP's r²SCAN was within 3% of our DFT code's in the work of separation, and in the energy within 4%, or 0.003 J/m² for a twin of 0.02.", "geometry": {"disorientation_deg": 60.0, "lower_grain's_directions": {"x": "[1-10]", "y": "[-1 -1 -10]"}, "r²SCAN_lattice_constants_A": [3.576, 3.576, 3.576], "in_series": ["the misorientation of the (111) twin, on other planes through [1-10], at 43.3° (the plane's inclination to (111))"]}, "boundary_energy_J_m2": {"r²SCAN": 0.557, "PBEsol": 0.574, "RPBE": 0.45}, "work_of_separation_J_m2": {"r²SCAN": 3.1, "PBEsol": 3.26, "RPBE": 2.19}, "agreement": "The methods agree on the sign of the boundary's energy, and span 22% of r²SCAN's value. The methods agree on the sign of the work of separation, and span 35% of r²SCAN's value.", "r²SCAN_form": {"about": "A bond joins atoms within 3.05 Å. An atom is disturbed if its nearest shells, of twelve or more atoms, lie, as a root mean square, over a tenth of the shortest bond from their places in either grain. A hole's radius is the distance from its middle to the nearest nucleus. Counts are for one boundary.", "excess_volume_A3_per_A2": 0.14, "repeat_in_coincidence_cells": 1, "repeat's_area_A2": 22.8, "the_boundary's_plane_is": "no mirror or glide plane", "disturbed_atoms_per_nm2": 35.0, "net_bonds_missing_per_nm2": 4.4, "bonds_cut_in_separation_per_nm2": 61.3, "shortest_distances_A": {"bicrystal": {"Cu–Cu": 2.42}, "bulk": {"Cu–Cu": 2.53}}, "roomiest_hole's_radius_A": {"bicrystal": 1.9, "bulk": 1.79}}, "r²SCAN_sites": {"about": "The 12 most disturbed of the boundary's unlike sites, and then the bulk's.", "columns": ["element", "height_over_the_boundary_A", "in_each_repeat", "bonds", "shortest_bond_A", "mean_bond_A", "voronoi_volume_A3", "bader_charge_e"], "rows": [["Cu", 1.01, 1, 11, 2.42, 2.53, 11.9, 0.0], ["Cu", -0.66, 1, 11, 2.42, 2.52, 11.7, 0.0], ["Cu", 1.71, 1, 11, 2.43, 2.48, 11.3, -0.02], ["Cu", 0.21, 1, 12, 2.42, 2.52, 11.1, -0.02], ["Cu", -1.24, 1, 13, 2.52, 2.64, 12.6, 0.02], ["Cu", -1.25, 1, 11, 2.42, 2.48, 11.1, -0.03], ["Cu", 0.34, 1, 13, 2.44, 2.64, 12.4, 0.03], ["Cu", -2.58, 1, 12, 2.44, 2.55, 11.6, -0.01], ["Cu", 1.97, 1, 12, 2.45, 2.56, 11.8, 0.02], ["Cu", -3.03, 1, 12, 2.43, 2.57, 11.9, 0.02], ["Cu", -4.08, 1, 12, 2.47, 2.54, 11.4, -0.02], ["Cu", -2.2, 1, 12, 2.44, 2.52, 11.3, 0.0], ["Cu", "bulk", null, 12, 2.53, 2.53, 11.4, 0.0]]}, "r²SCAN_structure": {"about": "The relaxed bicrystal, in Cartesian Å. One boundary lies at z = 13.41, and the other at about 1.", "cell": [[2.528, 0.0, 0.0], [1.264, 9.028, 0.0], [0.0, 1.212, 26.811]], "atoms": ["Cu 1.90 0.02 0.19", "Cu 3.16 6.71 0.86", "Cu 0.63 3.84 0.98", "Cu 1.90 1.78 1.85", "Cu 1.90 8.64 2.43", "Cu 1.90 5.30 2.44", "Cu 0.63 3.30 3.39", "Cu 3.16 6.92 3.77", "Cu 1.90 1.24 4.22", "Cu 1.90 4.92 4.86", "Cu 1.90 8.41 5.28", "Cu 0.63 2.89 5.79", "Cu 3.16 6.50 6.32", "Cu 1.90 0.95 6.77", "Cu 1.90 4.51 7.30", "Cu 1.90 8.08 7.82", "Cu 0.63 2.53 8.28", "Cu 3.16 6.14 8.81", "Cu 1.90 0.62 9.32", "Cu 1.90 4.11 9.74", "Cu 1.90 7.79 10.38", "Cu 0.63 2.11 10.82", "Cu 3.16 5.73 11.21", "Cu 1.90 3.72 12.15", "Cu 3.16 9.42 12.16", "Cu 1.90 7.25 12.75", "Cu 3.16 5.19 13.62", "Cu 0.63 2.32 13.74", "Cu 1.90 9.00 14.41", "Cu 1.90 6.62 15.12", "Cu 1.90 3.99 15.38", "Cu 1.90 1.59 15.88", "Cu 3.16 8.20 16.49", "Cu 3.16 5.60 16.97", "Cu 0.63 3.16 17.43", "Cu 1.90 9.76 17.96", "Cu 1.90 7.24 18.44", "Cu 1.90 4.75 18.96", "Cu 1.90 2.30 19.47", "Cu 3.16 8.84 19.94", "Cu 3.16 6.36 20.44", "Cu 0.63 3.88 20.97", "Cu 0.63 1.40 21.47", "Cu 1.90 7.94 21.94", "Cu 1.90 5.49 22.44", "Cu 1.90 3.00 22.97", "Cu 3.16 9.51 23.45", "Cu 3.16 7.08 23.98", "Cu 0.63 4.64 24.44", "Cu 0.63 2.04 24.92", "Cu 1.90 8.65 25.52", "Cu 1.90 6.25 26.03", "Cu 1.90 3.62 26.29"]}, "run_times": ["search for the boundary's low forms, on the learned potential NEP89 (in LAMMPS) and the learned potential PET-MAD, 2 runs: 312 to 456 s each on 16 vCPUs (AMD EPYC).", "r²SCAN relaxation of the bulk, in our DFT code (1 atoms): 13 s on 16 vCPUs (AMD EPYC).", "r²SCAN relaxation of one form of the boundary, with single points of it and of the perfect crystal, in our DFT code, 2 runs (53 to 55 atoms): 138 to 164 s each on 16 vCPUs (AMD EPYC).", "r²SCAN single points of the bicrystal and the perfect crystal, in our DFT code (53 atoms): 1,058 s on 16 vCPUs (AMD EPYC).", "search for the weakest cut, on the learned potential PET-MAD (53 atoms): 73 s on 16 vCPUs (AMD EPYC).", "r²SCAN relaxation and single point of the cleaved cell, in our DFT code, 2 runs (53 atoms): 513 to 710 s each on 16 vCPUs (AMD EPYC).", "PBEsol relaxation of the bulk, in our DFT code (1 atoms): 12 s on 16 vCPUs (AMD EPYC).", "PBEsol single points of the bicrystal and the perfect crystal, in our DFT code (27 atoms): 814 s on 16 vCPUs (Intel Xeon).", "PBEsol single point of the cleaved cell, in our DFT code (53 atoms): 284 s on 16 vCPUs (AMD EPYC).", "RPBE relaxation of the bulk, in our DFT code (1 atoms): 13 s on 16 vCPUs (AMD EPYC).", "RPBE single points of the bicrystal and the perfect crystal, in our DFT code (27 atoms): 933 s on 16 vCPUs (Intel Xeon).", "RPBE single point of the cleaved cell, in our DFT code (53 atoms): 205 s on 16 vCPUs (AMD EPYC)."]}